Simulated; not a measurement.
{"formula": "Ti5CoGa4", "space_group": "P4/mmm", "property": "magnetic moments under pressure", "method": {"name": "r²SCAN, from cells of slightly less and more volume with the shape and atoms relaxed, at 0 K", "program": "dft", "known_error": "In our tests of r²SCAN on three strongly magnetic metals, the net moment's fall with pressure was within 12% of the measured one in two of them, but three times too small in YFe₂, and in 29 crystals whose d ln m/d ln V was 1 or more, another meta-GGA found no magnetic order in half, and typically differed by a factor of two in the rest."}, "notes": ["The remaining notes are on the crystal's structure and ground state.", "r²SCAN puts the magnetic metals Cr, Fe and Co too low in energy beside many of their compounds, so one that has been made can seem unstable, most of all where that element is among its competing phases.", "r²SCAN can give a metal moments that are too large, or that the real one lacks, and can choose the wrong order."], "caution": "The crystal's structure or ground state is in some doubt; see the notes after the results.", "values": {"log_moment_slope_with_log_volume": 3.69, "hydrostatic_bulk_modulus_GPa": 127}, "structure": {"cell": {"a": 2.819, "c": 18.915}, "sites": [["Ti", "1a", 0, 0, 0], ["Ti", "2g", 0, 0, 0.2077], ["Ti", "2g", 0, 0, 0.415], ["Co", "1d", 0.5, 0.5, 0.5], ["Ga", "2h", 0.5, 0.5, 0.1038], ["Ga", "2h", 0.5, 0.5, 0.3105]], "relaxed_in": "r²SCAN", "starting_structure": "a calculated one from the Alexandria database"}, "ground_state": {"method": "r²SCAN", "program": "dft", "energy_above_hull_meV_per_atom": 49, "magnetic_order": "antiferromagnetic", "kind_of_order_is_decided_in_this_method": false}, "notes_on_the_results": {"notes": ["With 2% less and more volume (steps of 0.02 in ln V), and the shape and atoms relaxed, in the same magnetic order, the pressure changes by +2.67 and −2.43 GPa, which is a bulk modulus of 127 GPa. Each 1% of volume changes a by 0.38% and c by 0.24%.", "The integral of the spin density's size, which is 0.19 μB per atom, changes by −6.92% when squeezed and by +7.84% when stretched, so d ln m/d ln V is 3.69.", "The remaining notes are on the crystal's structure and ground state.", "The magnetic order is undecided, since the lowest states are too close to rank with confidence."]}, "run_times": {"this_property": ["r²SCAN relaxation in a fixed cell, 7 runs (20 atoms, 324 k-points, spin-polarised): from 52 s to 3.0 min (both of those: 3 steps) on 16 vCPUs, summing to 12 min."]}}